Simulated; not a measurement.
{"formula": "MgRuSi", "space_group": "Fmmm", "property": "electric field gradients and quadrupole couplings", "method": {"name": "r²SCAN", "program": "dft", "known_error": "In our tests on 74 crystals, 83 quadrupole couplings of various elements lay typically 10% from the measured ones, and within 25% four times in five, though small ones can be far off."}, "notes": ["The gradients are for atoms at rest. Vzz is the tensor's principal value of largest size. A coupling is the size of eQVzz/h, for the isotope's tabulated quadrupole moment Q (Stone, IAEA, INDC(NDS)-0833, 2021)."], "caution": "Some of these results are doubtful; see the notes after them.", "values": {"sites": {"Mg": {"Vzz_1e21_V_per_m2": 3.28, "asymmetry": 0.65, "Vzz_axis": "along b", "isotope": "25Mg", "quadrupole_coupling_size_MHz": 15.8, "highest_NQR_line_MHz": 4.43}, "Ru": {"Vzz_1e21_V_per_m2": 4.27, "asymmetry": 0.07, "isotope": "101Ru", "quadrupole_coupling_size_MHz": 47.5, "highest_NQR_line_MHz": 14.2}, "Si": {"Vzz_1e21_V_per_m2": 8.1, "asymmetry": 0.48}}}, "structure": {"cell": {"a": 5.926, "b": 7.312, "c": 9.264}, "sites": [["Mg", "8f", 0.25, 0.25, 0.25], ["Ru", "8h", 0, 0.2121, 0], ["Si", "8g", 0.3018, 0, 0]], "relaxed_in": "r²SCAN", "starting_structure": "a calculated one from the Alexandria database"}, "ground_state": {"method": "r²SCAN", "program": "dft", "energy_above_hull_meV_per_atom": 51, "magnetic_order": "none"}, "notes_on_the_results": {"notes": ["At Ru and Si, a coarser mesh of k-points may change the gradient by up to a quarter, or by 0.04 × 10²¹ V/m² where it is small.", "The remaining notes are on the crystal's structure and ground state.", "The crystal lies 51 meV per atom above another structure of this formula, one from OQMD in space group Pnma."]}, "run_times": {"this_property": ["r²SCAN single point with electric field gradients (6 atoms, 3,920 k-points): 16 s on 16 vCPUs (Intel Xeon).", "r²SCAN single point with electric field gradients (6 atoms, 1,960 k-points): 31 s on 4 vCPUs (Intel Xeon).", "Together these used 6.3 vCPU-minutes."]}}